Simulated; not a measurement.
{"formula": "Ti6Sn2As", "space_group": "P-62m", "property": "phonon-limited electrical resistivity", "method": {"name": "An attempt at harmonic phonons and their coupling to the electrons by linear response in PBEsol, with spin–orbit coupling, and then at the Boltzmann equation, whose result our own script scales to the converged plasma energy", "program": "dft"}, "notes": ["The second relaxation has no spin–orbit coupling.", "It's in PBEsol since we don't run r²SCAN's linear response with spin–orbit coupling."], "caution": "Some of these results are doubtful; see the notes after them.", "structure": {"cell": {"a": 7.179, "c": 3.612}, "sites": [["Ti", "3f", 0.2452, 0, 0], ["Ti", "3g", 0.616, 0, 0.5], ["Sn", "2c", "1/3", "2/3", 0], ["As", "1b", 0, 0, 0.5]], "relaxed_in": "r²SCAN", "starting_structure": "a calculated one from the Open Quantum Materials Database"}, "values": {"resistivity_300K_microohm_cm": null}, "ground_state": {"method": "r²SCAN", "program": "dft", "energy_above_hull_meV_per_atom": 0, "magnetic_order": "none"}, "notes_on_the_results": {"notes": ["No value is given. Its Fermi surface has features that are too fine for the mesh. There were 2 runs, in which the phonons' mesh, the k-points and the Fermi surface's mesh stood for supercells of the following widths. At 14, 28 and 85 Å, the Fermi surface wasn't well resolved, and λ was 0.53. At 14, 28 and 114 Å, the same happened. No larger mesh was tried, by our limits on a calculation's memory and time.", "The run's numbers follow all the same. They may be far off.", "The DFT code relaxed the crystal again in PBEsol, where its volume is 2.5% smaller. Linear response gave its harmonic phonons and their coupling to the electrons, with spin–orbit coupling, on a mesh that stands for a supercell 14 Å wide. The electrons' smearing of 0.4 eV, with which the phonons were calculated, can hide a weak charge-density wave. For the sums over the Fermi surface, the phonons and their coupling were interpolated onto a much denser mesh.", "By the Boltzmann equation, phonons give a perfect crystal 70.9 μΩ cm at 300 K, as the inverse of its mean conductivity. It is 173 in the plane of a and b, and 32.5 along c.", "Carriers, in PBEsol: a plasma energy of 2.27 eV, 0.91 states per eV per atom at the Fermi level, and a root mean square speed of 0.20 × 10⁶ m/s. The plasma energy is a root mean square over directions. It is 1.54 in the plane of a and b, and 3.28 along c. The density of states is averaged over much less than 0.1 eV, and a mean over that range differs from it.", "Scattering: λ = 0.53, and λ_tr = 0.46 with each collision counted by how much it turns the current. Half of λ_tr comes from phonons under 23.2 meV. The lifetime, by Drude's formula, is 13.3 fs.", "In μΩ cm, the resistivity is 1207 λ_tr over the square of the plasma energy in eV, times 0.94 for how fully 300 K excites the phonons, and times 0.71 for the rest: the current favours the states that scatter least, and the bands change within kT of the Fermi level. With only the temperature and the phonons' excitation changed, as in Ziman's formula, it rises by 0.376% per K at 300 K, and falls to 9.34 μΩ cm at 77 K, where that formula errs high. Half of the resistivity at 77 K comes from phonons under 13.2 meV.", "The mean free path, weighted by the current, is 3.68 nm. A square wire 8 nm wide along c, the best of three directions at right angles, would have 39.3 μΩ cm, if its walls scatter every electron diffusely. Wires in other directions may differ: in our two tests on cubic metals, they gave up to 7% more in NiAl, and about twice as much in ReO₃.", "By Drude's formula, the resistivity is scaled from the plasma energy on the Fermi surface's mesh to the converged one. The mean free path isn't scaled, and its change with the mesh isn't given. With an eighth of the points on the mesh for the Fermi surface, the resistivity comes out within 1%, and the wire's differs by under 1%. The density of states on the mesh for the Fermi surface is 25% above the converged one, so λ is probably about as much too high. The figure that is given for the states at the Fermi level is the converged one, and not the mesh's. These numbers are from the run at 14, 28 and 114 Å.", "The Fermi level lies on a narrow peak, where the density of states is 27% above its mean over about 0.2 eV either way. The smeared phonons don't feel that peak, and scattering would wash it out, so λ may be too high. Spin fluctuations are left out, and if they are strong here they would add to the resistivity."], "on_the_method": {"known_error": "In our tests on 16 heavy metals it gave 0.6 to 1.3 times the measured resistivities, and typically 0.85 times. Those runs had passed the checks that this one failed."}}, "run_times": {"this_property": ["PBEsol single point, 2 runs (9 atoms): 12 s (112 k-points) and 32 s (686 k-points) on 4 vCPUs (Intel Xeon).", "PBEsol relaxation (9 atoms, 270 k-points, 5 steps): 26 s on 4 vCPUs (Intel Xeon).", "PBEsol+SOC DFPT electron–phonon coupling with its ground state, Boltzmann resistivity and Eliashberg equations, 2 runs (9 atoms, 128 k-points, 16-point q-mesh): 30 min (3,456-point fine k- and q-mesh) and 33 min (8,192-point fine k- and q-mesh) on 60 vCPUs (Intel Xeon).", "Together these used 63 vCPU-hours."]}}